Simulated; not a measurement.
{"formula": "Cu15Al4Sn", "space_group": "P4/mmm", "property": "Bader charges", "method": {"name": "r²SCAN, with Bader's analysis of the density", "program": "our DFT code", "known_error": "In our tests on over 100 crystals, our DFT code's and VASP's mean charges of an element differed by 0.01 e in the median, and by about 0.3 e at most, in perchlorates, where our DFT code's match a calculation with all the electrons."}, "notes": ["Sites are numbered by element in the order of the structure's list, and are given only where an element's atoms differ by 0.05 e or more.", "A Bader charge is not an oxidation state: in a salt it's usually smaller, and in an alloy it also counts how the atoms share the space.", "Our own script averages the atoms' charges, and gives any maximum of the density on a bond between two like atoms of a non-metal or metalloid to those atoms.", "Electrons between the atoms, as in an electride, count as an atom's unless the density has a maximum there.", "The values leave out spin–orbit coupling.", "The remaining notes are on the crystal's structure and ground state.", "r²SCAN puts grey tin, the reference for Sn, about 0.1 eV per atom too far below white tin, the metal (against the real difference in Mehl et al., arXiv:2010.07168). So a metal's formation energy can be about 0.1 eV too high for each Sn atom, as our fit to measured intermetallics also finds, with a wide scatter. That changes its energy above the hull only where elemental Sn is a competing phase."], "values": {"mean_charges_e": {"Cu": -0.44, "Al": 1.59, "Sn": 0.23}, "charges_of_unlike_sites_e": {"Cu1": -0.12, "Cu2": -0.59, "Cu3": -0.41, "Cu4": -0.42, "Cu5": -0.33, "Cu6": -0.58}, "mean_basin_volumes_Å3": {"Cu": 13.5, "Al": 7.4, "Sn": 17.1}}, "structure": {"cell": {"a": 3.715, "c": 18.053}, "sites": [["Cu", "1a", 0, 0, 0], ["Cu", "2e", 0, 0.5, 0.5], ["Cu", "2g", 0, 0, 0.207], ["Cu", "2g", 0, 0, 0.4025], ["Cu", "4i", 0, 0.5, 0.1092], ["Cu", "4i", 0, 0.5, 0.3052], ["Al", "2h", 0.5, 0.5, 0.2075], ["Al", "2h", 0.5, 0.5, 0.4028], ["Sn", "1c", 0.5, 0.5, 0]], "relaxed_in": "r²SCAN", "starting_structure": "a calculated one from the Alexandria database"}, "ground_state": {"method": "r²SCAN", "program": "our DFT code", "energy_above_hull_meV_per_atom": 31, "magnetic_order": "none"}, "run_times": {"this_property": ["Our DFT code, r²SCAN single point with Bader charges (20 atoms, 900 k-points): 20 s on 16 vCPUs (AMD EPYC)."]}}